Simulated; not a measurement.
{"formula": "CaAg2TiS4", "space_group": "I-42m", "property": "refractive index and optical absorption", "method": {"name": "r²SCAN by independent particles, moved to HSE06's gap, without excitons, local fields, phonons or spin–orbit coupling", "program": "dft", "known_error": "In our tests on 54 crystals with direct gaps over 1.2 eV, it missed the refractive index measured below the gap by 3% on average, while Abbe numbers were about a quarter too high, and absorption near the edge was often only half the measured."}, "notes": ["The onsets share the error of HSE06's gap. In our tests on nine compounds of Cu with an early transition metal, HSE06 was usually too wide, by 0.3 eV on average, and in two such oxides of Ag it was within 0.25.", "Coordinates of k are in the reciprocal axes of the conventional cell.", "The remaining notes are on the crystal's structure and ground state.", "r²SCAN puts Cu's and Ag's filled d levels too high, so such a compound's gap is typically 0.6 to 1.1 eV too narrow, and can close."], "values": {"refractive_index_at_long_wavelengths": 2.47, "electronic_permittivity": 6.09, "refractive_index_at_589_nm": 2.75, "refractive_index_at_589_nm_by_polarisation": {"across c": 2.71, "along c": 2.82}, "birefringence_at_long_wavelengths": 0.05, "birefringence_at_589_nm": 0.118, "abbe_number": null, "onset_of_direct_absorption_at_1_per_μm_eV": 2.55, "onset_above_band_gap_eV": 0.21, "onset_of_direct_absorption_at_10_per_μm_eV": 2.89, "direct_absorption_at_589_nm_per_μm": 0, "efficiency_of_an_ideal_solar_cell_0.5_μm_thick_by_direct_absorption_percent": 10.5}, "structure": {"cell": {"a": 6.052, "c": 10.598}, "sites": [["Ag", "4d", 0, 0.5, 0.25], ["Ca", "2a", 0, 0, 0], ["Ti", "2b", 0, 0, 0.5], ["S", "8i", 0.218, 0.218, 0.3775]], "relaxed_in": "r²SCAN", "starting_structure": "a calculated one from the Alexandria database"}, "ground_state": {"method": "r²SCAN", "program": "dft", "energy_above_hull_meV_per_atom": 69, "magnetic_order": "none"}, "notes_on_the_results": {"notes": ["Every transition is moved up by 0.82 eV, which makes the least direct gap 2.51 eV, as in HSE06. The band gap in HSE06 is 2.33 eV, and without phonons nothing is absorbed between the two.", "The transition across r²SCAN's least direct gap, at the zone-boundary point k = (0, 0, 1), is weak: its Kane energy 2|p|²/m is 0.47 eV, as a mean over polarisations (0.71 across c and 0.00 along c). That is summed over the 2 transitions within about 0.03 eV of the lowest. The first transition at that point whose mean Kane energy is 1 eV or more lies 0.64 eV higher.", "The polarisations' onsets lie close together: their spread, from where one reaches 1 per μm to where all do, is 0.04 eV.", "Up to 10 eV, the mean ε₂, smoothed, has peaks of 7.3 at 3.3 eV and 5.9 at 5.6 eV.", "The mean index rises by 0.3922 from 656 to 486 nm, for an Abbe number of 4.5, which doesn't count, since the crystal absorbs at or near those wavelengths.", "Sunlight (AM1.5G) offers 8.5 mA/cm² above the band gap of 2.33 eV, of which a film 500 nm thick on a mirror, with no reflection at its front, absorbs 5.6 by direct transitions. With only the radiative loss of a perfect absorber with that gap, a film's efficiency would be 10.5%."]}, "run_times": {"this_property": ["HSE06 single point with band energies (8 atoms, 75 k-points, bands at 4 k-points): 32 s on 16 vCPUs (AMD EPYC).", "r²SCAN single point with independent-particle optics, 2 runs (8 atoms, 5×5×5 k-mesh): 14 s (1 k-point for the optics, 25 empty bands) and 99 s (47 empty bands) on 4 vCPUs (AMD EPYC).", "Together these used 16 vCPU-minutes."]}}